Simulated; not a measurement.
{"formula": "Tl2ZnSnS4", "space_group": "I-42m", "property": "effective masses", "method": {"name": "r²SCAN+rVV10 without spin–orbit coupling or phonons, as the bare bands' conductivity masses, averaged over each edge's carriers at 300 K", "program": "The DFT code and BoltzTraP2 26.3.1", "known_error": "Without spin–orbit coupling, masses in compounds of Tl, Pb, Bi, Po or At can be far off, and in our tests on two lead chalcogenides were about four times the measured ones or more."}, "notes": ["A carrier's mass is the harmonic mean over directions.", "The distance to the next band is the least at one k-point, among the states within 0.1 eV of the edge.", "Spin–orbit coupling on its heavy atoms can change the masses markedly.", "Coordinates of k are in the reciprocal axes of the conventional cell.", "The remaining notes are on the crystal's structure and ground state.", "Without spin–orbit coupling, a narrow gap in r²SCAN+rVV10 of a compound of Sb, Te, Hg or Tl can be too wide as well as too narrow.", "With spin–orbit coupling a gap in r²SCAN+rVV10 is usually too narrow, so it needn't be nearer the real one than the gap without."], "structure": {"cell": {"a": 7.788, "c": 6.404}, "sites": [["Tl", "4c", 0, 0.5, 0], ["Zn", "2a", 0, 0, 0], ["Sn", "2b", 0, 0, 0.5], ["S", "8i", 0.1624, 0.1624, 0.2465]], "relaxed_in": "r²SCAN+rVV10", "starting_structure": "a calculated one, made by putting other elements into a structure from the Materials Project or the Crystallography Open Database and relaxing it with the learned potential PET-OMat"}, "values": {"electron_mass_mₑ": 0.38, "electron_masses_by_direction_mₑ": {"in the ab plane": 0.55, "along c": 0.24}, "electron_density_of_states_mass_mₑ": 0.4, "effective_density_of_conduction_states_at_300_K_per_cm3": 6.4e+18, "conduction_bottom_at": "zone-boundary point k = (1, 0, 0)", "distance_to_the_next_conduction_band_eV": 1.67, "hole_mass_mₑ": 0.64, "hole_masses_by_direction_mₑ": {"in the ab plane": 0.45, "along c": 3.4}, "hole_density_of_states_mass_mₑ": 0.9, "effective_density_of_valence_states_at_300_K_per_cm3": 2.1e+19, "valence_top_at": "zone-boundary point k = (1, 0, 0)", "distance_to_the_next_valence_band_eV": 1.03}, "ground_state": {"method": "r²SCAN+rVV10", "program": "dft", "energy_above_hull_meV_per_atom": 30, "magnetic_order": "none"}, "run_times": {"this_property": ["r²SCAN+rVV10 single point with band energies, 2 runs (8 atoms, 45 k-points): 17 s (bands at 36 k-points) and 30 s (bands at 75 k-points) on 4 vCPUs (Intel Xeon).", "r²SCAN+rVV10 single point with band energies, 4 runs (8 atoms, 45 k-points): from 6 s (bands at 121 k-points) to 31 s (bands at 320 k-points) on 16 vCPUs, summing to 63 s.", "BoltzTraP2, band interpolation and Boltzmann transport (8 atoms, 2 bands, 348 irreducible k-points): 11 s on 4 vCPUs (AMD EPYC).", "Together these used 21 vCPU-minutes."]}}